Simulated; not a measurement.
{"title": "On fluorinated wurtzite ZnO(10-10), with 11.9 F per nm², one Zn atom takes 2 py", "sort": "ligand addition", "process": "A model of a step in thermal atomic layer etching. Materials and reagents are varied systematically, so this pair needn't be a known or workable etch.", "surface": "fluorinated wurtzite ZnO(10-10), with 11.9 F per nm². The reacting atom is one of the top Zn atoms, chosen for its bonds to F. It starts with 4 F and 1 O as neighbours, of which no F is terminal.", "notation": "Each energy is that of its equation's right side less the left, so it's negative where energy is released. What isn't in square brackets is a gas. py is pyridine.", "series": [{"series": "On fluorides and fluorinated surfaces, a metal atom takes 2 py", "what_changes": "the surface", "here": "fluorinated wurtzite ZnO(10-10), with 11.9 F per nm²"}, {"series": "On fluorinated wurtzite ZnO(10-10), with 11.9 F per nm², one Zn atom takes 2 of a neutral base", "what_changes": "the ligand", "here": "py"}, {"series": "On fluorinated wurtzite ZnO(10-10), with 11.9 F per nm², one Zn atom takes one py after another", "what_changes": "their number", "here": 2}], "method": {"slab": "The slab was cut from the bulk crystal, with 4 bilayers, of which the lowest 2 are held. Some of the top layer's O were each exchanged for two F, at places that were sought with the learned potential PET-MAD and ranked in r²SCAN+rVV10. That layer is an oxyfluoride, with about a quarter of the F below the surface. Its back has the same ending, which is held too. For this record DFT relaxed all but the 72 held atoms of the slab's 144 (Zn₆₄O₄₈F₃₂), in a periodic cell of 12.23 by 12.23 Å at 116° (1.34 nm²) that is 32.5 Å high.", "dft": "Plane-wave PAW DFT in our DFT code, with a cutoff of 570 eV (around which the plane waves fade out), the Γ point alone, Gaussian smearing of 0.02 eV and a dipole correction. Each gas is one molecule in a box, at the same cutoff. Structures were converged on r²SCAN+rVV10's own forces, to 0.03 eV/Å unless a doubt says otherwise, by our optimiser, in which a learned potential only chooses the next point. Each energy is then a single point with a search for lower electronic states, magnetic ones included. The values in HSE06-D3(BJ), rev-vdW-DF2, RPBE and ωB97M-V are such single points on r²SCAN+rVV10's structures, and not those methods' own minima or saddles. RPBE has no dispersion term, so can put a state that dispersion binds, as it does a large adsorbed molecule, far too high.", "search": "Each changed surface was searched with the potential PET-MAD-S 1.6, learned from r²SCAN without spin, with D3(BJ) added, in 144 to 624 relaxations from random starts, short hot dynamics, ligands placed anew and hops of anions. Only forms in which every ligand is whole and bonded to the reacting atom, and no other metal atom has moved by over 1.6 Å, were counted. Those counts include a deeper search, from new starts and with more moves of anions, for the surface with 2 py on its Zn atom and the surface without its Zn atom and 2 F. The vacancy was also searched without the limit on moves, which gained 0.1 eV at most. More starts were then made from these states' forms and their relatives' (with other ligands, or more or fewer, on this slab or a like one), and most were first relaxed and ranked with a second learned potential. Such a start led DFT to the given form of [the surface with 1 py on its Zn atom] and [the surface with 2 py on its Zn atom]. This record's counts and times leave out that ranking, and the starts that weren't kept. Molecules' shapes and spins were searched with the learned potential OrbMol-v2. DFT relaxed the lowest one or few of each, and its own lowest is given. A lower form may exist."}, "known_errors": ["This sort of step hasn't been checked against measurements on surfaces.", "A search with twice the effort and another seed led DFT to a form of one of the changed surfaces over 0.1 eV lower in 11 of 46 repeated cases (by up to 1.33 eV). Those repeats were made without any deeper search. On halides, slabs with 1.5 to 2.1 times the atoms changed 12 cases' energies by 0.076 eV on average (2.1% of their mean size), and by at most 0.22. VASP, on the same structures and where it found the same total moments, changed 26 cases' energies by 0.035 eV on average (1.3% of their mean size), and by at most 0.18. A finer k-mesh changed 24 cases' energies by 0.007 eV on average (0.2% of their mean size), and by at most 0.08.", "With two or more ligands on the atom, one search alone can miss a far lower form. ", "Molecules and crystals passed our check of the changes between like cases, against measured or tabulated enthalpies, which include the vibrations that these energies lack. r²SCAN+rVV10's mean errors, with their shares of the enthalpies' mean size, were 0.17 eV (5%) for 19 sublimations of halides, 0.10 eV (9%) for 13 gaseous dimers and adducts, 0.31 eV (33%) for 9 gas reactions that each exchange two to four F for Cl (half of it from InF₃ alone) and 0.33 eV (35%) for 4 reactions that form gaseous acetylacetonates. In the first two groups its values mostly lie above the enthalpies. On r²SCAN+rVV10's structures the four shares were 4, 8, 50 and 52% in HSE06-D3(BJ); 11, 10, 39 and 46% in rev-vdW-DF2; 43, 42, 41 and 53% in RPBE; 4, 5, 35 and 24% in ωB97M-V.", "Energies are electronic ones, extrapolated to no smearing, with no zero-point, thermal or entropy terms and no spin–orbit coupling. They hold for this slab and coverage, and the slab's size wasn't varied for this case.", "These are differences between minima. No barrier was calculated, nor any decomposition of the ligands, and each gas is the one written molecule, though some would condense or form larger ones."], "doubts": ["Some of these results are doubtful; see the notes after them."], "values": [{"quantity": "energy to take up the last ligand", "definition": "[the surface with 1 py on its Zn atom] + pyridine → [the surface with 2 py on its Zn atom]", "eV": {"r²SCAN+rVV10": -1.53, "HSE06-D3(BJ)": -1.45, "rev-vdW-DF2": -1.33, "ωB97M-V": -1.47}}, {"quantity": "energy for the atom to leave with its ligands", "definition": "[the surface with 2 py on its Zn atom] → [the surface without its Zn atom and 2 F] + ZnF₂(py)₂", "eV": {"r²SCAN+rVV10": 3.95, "HSE06-D3(BJ)": 3.54, "rev-vdW-DF2": 3.1, "ωB97M-V": 3.85}}, {"quantity": "energy for the atom to leave as its plain halide", "definition": "[the starting surface] → [the surface without its Zn atom and 2 F] + ZnF₂", "eV": {"r²SCAN+rVV10": 2.76, "HSE06-D3(BJ)": 2.6, "rev-vdW-DF2": 2.21, "RPBE": 1.41, "ωB97M-V": 2.68}, "agreement": "The 4 methods with dispersion agree on the sign, and span 0.55 eV, or 20% of r²SCAN+rVV10's value. RPBE, without dispersion, has the same sign as r²SCAN+rVV10."}, {"quantity": "energy of the whole removal from this site", "definition": "[the starting surface] + 2 pyridine → [the surface without its Zn atom and 2 F] + ZnF₂(py)₂", "eV": {"r²SCAN+rVV10": 0.57, "HSE06-D3(BJ)": 0.55, "rev-vdW-DF2": 0.34, "RPBE": 0.14, "ωB97M-V": 0.59}, "agreement": "The 4 methods with dispersion agree on the sign, and span 0.25 eV, or 44% of r²SCAN+rVV10's value. RPBE, without dispersion, has the same sign as r²SCAN+rVV10."}], "notes": ["With 1 py, 1 of the surface's own O has changed site. That state's energy includes this, on which the methods can differ much.", "With 1 py, the Zn atom has moved 4.6 Å from its site, and is already partly removed.", "With 2 py, 1 of the surface's own O has changed site. That state's energy includes this, on which the methods can differ much.", "With 2 py, the Zn atom has moved 3.9 Å from its site, and is already partly removed.", "Around the vacancy, 1 of the surface's own O has changed site. That state's energy includes this, on which the methods can differ much."], "states": {"about": "All of these are r²SCAN+rVV10's, unless a key names another method. An atom's number is its place in the cell, and a bonded neighbour is any atom within about 1.3 times the sum of the covalent radii. A slab's gap and edges are those of the whole thin slab at its k-points, surface states and underside included, so they aren't the material's own. Where a molecule has no bound empty level, its LUMO is a state of its box. The dipole is the whole cell's, and is positive where its positive end is on top. Numbers differ from state to state. Positions are those of the reacting atom, its ligands and their bonded neighbours, or of the atoms around a vacancy, with the vacuum along +z.", "each": [{"state": "the starting surface", "formula": "Zn₆₄O₄₈F₃₂", "bonded_neighbours_Å": {"Zn131": "F139 1.92, F144 1.94, F122 2.08, F107 2.23, O117 2.01"}, "bonds_that_tie_it_to_the_surface_Å": {"Zn131": [1.92, 1.94, 2.01, 2.08, 2.23]}, "bader_charges_e": {"Zn131": 1.46}, "gap_eV": {"r²SCAN+rVV10": 1.79, "HSE06-D3(BJ)": 3.08}, "band_edges_from_the_vacuum_eV": {"r²SCAN+rVV10": {"highest_filled": -7.93, "lowest_empty": -6.14}, "HSE06-D3(BJ)": {"highest_filled": -8.88, "lowest_empty": -5.8}}, "dipole_e_Å": -0.04, "positions_Å": "F107 -1.09 4.79 15.83; O117 0.61 7.13 16.27; F122 1.87 4.48 16.88; Zn131 0.19 5.58 17.47; F139 -0.90 4.21 18.26; F144 0.99 6.71 18.82"}, {"state": "the surface with 1 py on its Zn atom", "formula": "Zn₆₄C₅H₅NO₄₈F₃₂", "other_starts_relaxed_by_dft_lie_higher_by_eV": [0.48, 0.5, 0.52, 0.55], "bonded_neighbours_Å": {"Zn131": "F144 1.94, F138 2.02, N145 1.94, O126 1.95"}, "bonds_that_tie_it_to_the_surface_Å": {"Zn131": [1.94, 1.95, 2.02]}, "ligands'_bonds_to_metal_atoms_Å": ["py: N145–Zn131 1.94"], "rise_from_its_starting_place_Å": 1.31, "bader_charges_e": {"Zn131": 1.36, "N145": -1.34, "sum over the ligands": 0.21}, "gap_eV": {"r²SCAN+rVV10": 1.83, "HSE06-D3(BJ)": 3.12}, "dipole_e_Å": 1.42}, {"state": "the surface with 2 py on its Zn atom", "formula": "Zn₆₄C₁₀H₁₀N₂O₄₈F₃₂", "other_starts_relaxed_by_dft_lie_higher_by_eV": [0.37, 0.4, 0.46, 0.66, 0.66, 0.89, 0.9], "bonded_neighbours_Å": {"Zn131": "F144 1.98, F143 2.25, N145 2.00, N156 2.03, O126 2.03"}, "bonds_that_tie_it_to_the_surface_Å": {"Zn131": [1.98, 2.03, 2.25]}, "ligands'_bonds_to_metal_atoms_Å": ["py: N145–Zn131 2.00", "py: N156–Zn131 2.03"], "rise_from_its_starting_place_Å": 1.51, "bader_charges_e": {"Zn131": 1.35, "N145": -1.34, "N156": -1.32, "sum over the ligands": 0.34}, "gap_eV": {"r²SCAN+rVV10": 1.84, "HSE06-D3(BJ)": 3.13}, "band_edges_from_the_vacuum_eV": {"r²SCAN+rVV10": {"highest_filled": -5.87, "lowest_empty": -4.04}, "HSE06-D3(BJ)": {"highest_filled": -6.77, "lowest_empty": -3.64}}, "dipole_e_Å": 1.53, "positions_Å": "O126 -0.81 9.93 17.18; Zn131 -0.87 9.00 18.98; F143 -3.05 9.48 18.71; F144 0.98 8.33 18.79; N145 -0.53 10.52 20.23; C146 -1.49 11.19 20.88; C147 -1.28 12.44 21.42; C148 -0.04 13.05 21.26; C149 0.96 12.35 20.59; C150 0.69 11.09 20.10; H151 -2.46 10.70 20.92; H152 -2.09 12.94 21.93; H153 0.13 14.05 21.62; H154 1.94 12.78 20.43; H155 1.45 10.51 19.60; N156 -1.47 7.10 19.40; C157 -2.66 6.84 19.97; C158 -3.11 5.56 20.19; C159 -2.31 4.49 19.83; C160 -1.07 4.75 19.26; C161 -0.69 6.07 19.05; H162 -3.26 7.70 20.22; H163 -4.10 5.41 20.61; H164 -2.64 3.46 19.96; H165 -0.39 3.96 18.98; H166 0.26 6.31 18.59"}, {"state": "pyridine", "formula": "C₅H₅N", "bader_charges_e": {"N1": -1.24}}, {"state": "the surface without its Zn atom and 2 F", "formula": "Zn₆₃O₄₈F₃₀", "other_starts_relaxed_by_dft_lie_higher_by_eV": [0.12, 0.54, 0.57], "bonded_neighbours_Å": {"F141": "Zn113 2.04, Zn101 2.05, Zn132 2.16", "F122": "Zn110 1.92, Zn115 1.98", "Zn113": "O126 1.84, O97 1.94, F124 1.99, F141 2.04", "Zn112": "O127 1.84, O95 1.94, F124 1.99, F106 2.04", "Zn101": "O99 1.93, O79 1.94, O76 1.96, F141 2.05", "Zn135": "O128 1.86, O120 1.96, F139 1.93, F106 2.23", "Zn91": "O78 1.94, O96 1.94, O76 1.95, F106 2.04", "O117": "Zn90 1.93, Zn109 1.94, Zn132 1.97, Zn130 2.05"}, "gap_eV": {"r²SCAN+rVV10": 1.8, "HSE06-D3(BJ)": 3.09}, "dipole_e_Å": 0.03, "positions_Å": "Zn91 -0.54 4.08 14.19; Zn101 1.22 6.85 14.25; Zn112 -2.98 5.39 16.13; Zn113 -1.09 8.41 16.19; O117 2.30 10.07 16.04; F122 2.46 4.15 17.10; Zn135 -1.55 2.36 17.23; F141 0.70 7.43 16.14"}, {"state": "ZnF₂(py)₂", "formula": "ZnC₁₀H₁₀N₂F₂", "bonded_neighbours_Å": {"Zn1": "F2 1.83, F3 1.83, N4 2.08, N15 2.08"}, "bader_charges_e": {"Zn1": 1.35, "F2": -0.78, "F3": -0.79, "N4": -1.32, "N15": -1.32}, "homo_lumo_gap_eV": {"r²SCAN+rVV10": 3.57, "HSE06-D3(BJ)": 5.09}, "positions_Å": "Zn1 12.07 10.97 8.31; F2 12.50 12.31 9.48; F3 12.28 10.22 6.65; N4 12.63 9.34 9.47; C5 12.76 8.13 8.91; C6 13.18 7.03 9.64; C7 13.47 7.20 10.98; C8 13.34 8.45 11.56; C9 12.92 9.51 10.76; H10 12.54 8.09 7.85; H11 13.28 6.07 9.15; H12 13.80 6.35 11.58; H13 13.57 8.62 12.60; H14 12.81 10.52 11.13; N15 10.01 11.24 8.26; C16 9.42 12.04 9.15; C17 8.05 12.29 9.12; C18 7.29 11.69 8.12; C19 7.91 10.87 7.19; C20 9.28 10.67 7.29; H21 10.08 12.49 9.88; H22 7.60 12.94 9.85; H23 6.22 11.87 8.07; H24 7.35 10.40 6.40; H25 9.84 10.07 6.59"}, {"state": "ZnF₂", "formula": "ZnF₂", "bonded_neighbours_Å": {"Zn1": "F3 1.71, F2 1.71"}, "bader_charges_e": {"Zn1": 1.36, "F3": -0.68}}]}, "notes_on_the_results": {"doubts": ["In the surface with 2 py on its Zn atom the ligands come within 2.8 Å of their periodic images, so its energy is that of a crowded layer."]}, "run_times": ["r²SCAN+rVV10 relaxation in our DFT code, with the learned potential PET-MAD choosing the steps, 21 runs (141 to 166 atoms): 41 to 394 s each on 16 vCPUs (AMD EPYC, AMD EPYC 9755, Intel Xeon, Intel Xeon 6975P-C).", "r²SCAN+rVV10 single point in our DFT code, with a search for lower electronic states, 21 runs (141 to 166 atoms): 67 to 347 s each on 16 vCPUs (AMD EPYC, AMD EPYC 9755, Intel Xeon, Intel Xeon 6975P-C).", "search for low forms with the learned potential PET-MAD and D3(BJ), 8 runs (141 to 166 atoms): 1,423 to 4,819 s each on 16 vCPUs (AMD EPYC).", "search for low forms with the learned potential PET-MAD and D3(BJ) (144 atoms): 1,918 s on 32 vCPUs (AMD EPYC).", "rev-vdW-DF2 single point in our DFT code, with a search for lower electronic states, 5 runs (141 to 166 atoms): 48 to 166 s each on 16 vCPUs (AMD EPYC, AMD EPYC 9755, Intel Xeon 6975P-C).", "RPBE single point in our DFT code, with a search for lower electronic states, 5 runs (141 to 166 atoms): 33 to 124 s each on 16 vCPUs (AMD EPYC, AMD EPYC 9755, AMD EPYC 9R45).", "HSE06-D3(BJ) single point in our DFT code, with a search for lower electronic states (144 atoms): 15 s on one H200.", "ωB97M-V single point in our DFT code, with a search for lower electronic states (144 atoms): 29 s on one H200.", "HSE06-D3(BJ) single point in our DFT code, with a search for lower electronic states, 2 runs (155 to 166 atoms): 20 to 21 s each on one H100.", "ωB97M-V single point in our DFT code, with a search for lower electronic states, 2 runs (155 to 166 atoms): 37 to 39 s each on one H100.", "search for a molecule's low forms with the learned potential OrbMol-v2, 3 runs (3 to 25 atoms): 10 to 69 s each on 8 vCPUs (AMD EPYC, Intel Xeon).", "r²SCAN+rVV10 relaxation of a molecule in our DFT code, with the learned potential OrbMol-v2 choosing the steps, 3 runs (3 to 25 atoms): 16 to 208 s each on 16 vCPUs (AMD EPYC).", "r²SCAN+rVV10 single point of a molecule in our DFT code, with a search for lower electronic states, 2 runs (3 to 11 atoms): 30 to 74 s each on 8 vCPUs (AMD EPYC).", "rev-vdW-DF2 single point of a molecule in our DFT code, with a search for lower electronic states, 2 runs (3 to 11 atoms): 16 to 30 s each on 8 vCPUs (AMD EPYC).", "RPBE single point of a molecule in our DFT code, with a search for lower electronic states, 2 runs (3 to 11 atoms): 10 to 16 s each on 8 vCPUs (AMD EPYC).", "HSE06-D3(BJ) single point of a molecule in our DFT code, with a search for lower electronic states, 2 runs (3 to 11 atoms): 22 to 37 s each on 8 vCPUs (AMD EPYC).", "ωB97M-V single point of a molecule in our DFT code, with a search for lower electronic states, 2 runs (3 to 11 atoms): 60 to 92 s each on 8 vCPUs (AMD EPYC).", "HSE06-D3(BJ) single point in our DFT code, with a search for lower electronic states, 2 runs (141 atoms): 345 to 509 s each on 16 vCPUs (AMD EPYC, Intel Xeon).", "ωB97M-V single point in our DFT code, with a search for lower electronic states, 2 runs (141 atoms): 937 to 1,202 s each on 16 vCPUs (AMD EPYC).", "r²SCAN+rVV10 single point of a molecule in our DFT code, with a search for lower electronic states (25 atoms): 93 s on 16 vCPUs (AMD EPYC).", "rev-vdW-DF2 single point of a molecule in our DFT code, with a search for lower electronic states (25 atoms): 43 s on 16 vCPUs (AMD EPYC).", "RPBE single point of a molecule in our DFT code, with a search for lower electronic states (25 atoms): 23 s on 16 vCPUs (AMD EPYC).", "HSE06-D3(BJ) single point of a molecule in our DFT code, with a search for lower electronic states (25 atoms): 11 s on one H200.", "ωB97M-V single point of a molecule in our DFT code, with a search for lower electronic states (25 atoms): 20 s on one H200."]}